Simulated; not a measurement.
{"formula": "K2AgMoBr6", "space_group": "R-3m", "property": "electric field gradients and quadrupole couplings", "method": {"name": "r²SCAN+U+rVV10 (U = 2.7 eV on Mo)", "program": "dft", "known_error": "In our tests on 74 crystals, none a known magnet or with a U, 83 quadrupole couplings lay typically 10% from the measured ones, but small ones can be far off, and in four salts with nearly degenerate d orbitals Fe's Mössbauer splittings were mostly 1.6 to 3 times too large."}, "notes": ["The gradients are for atoms at rest. Vzz is the tensor's principal value of largest size. A coupling is the size of eQVzz/h, for the isotope's tabulated quadrupole moment Q (Stone, IAEA, INDC(NDS)-0833, 2021). A site's number counts its element's sites in the structure's order.", "The gradients are those of the magnetic state, whose order, uneven filling of the orbitals or slight distortion can give a site a gradient or an asymmetry that the structure's symmetry forbids. Where it makes a site's atoms differ, the largest is given. An NQR line leaves out the hyperfine field of that order, which would split it.", "The remaining notes are on the crystal's structure and ground state.", "r²SCAN+U+rVV10 can choose the wrong magnetic order, or give one to a crystal that really has none."], "caution": "The crystal's structure or ground state is in some doubt; see the notes after the results.", "structure": {"cell": {"a": 7.456, "c": 38.832}, "sites": [["K", "6c", 0, 0, 0.1274], ["K", "6c", 0, 0, 0.3022], ["Ag", "6c", 0, 0, 0.4168], ["Mo", "3a", 0, 0, 0], ["Mo", "3b", 0, 0, 0.5], ["Br", "18h", 0.1637, 0.8363, 0.0394], ["Br", "18h", 0.1691, 0.8309, 0.462]], "relaxed_in": "r²SCAN+U+rVV10 (U = 2.7 eV on Mo)", "starting_structure": "a calculated one from the Alexandria database"}, "values": {"sites": {"K1": {"Vzz_1e21_V_per_m2": 0.25, "asymmetry": 0.0, "isotope": "39K", "quadrupole_coupling_size_MHz": 0.361, "highest_NQR_line_MHz": 0.18}, "K2": {"Vzz_1e21_V_per_m2": 0.21, "asymmetry": 0.0, "isotope": "39K", "quadrupole_coupling_size_MHz": 0.305, "highest_NQR_line_MHz": 0.152}, "Ag": {"Vzz_1e21_V_per_m2": -0.069, "asymmetry": 0.71}, "Mo1": {"Vzz_1e21_V_per_m2": -0.053, "asymmetry": 0.19, "isotope": "95Mo", "quadrupole_coupling_size_MHz": 0.028, "highest_NQR_line_MHz": 0.008}, "Mo2": {"Vzz_1e21_V_per_m2": 0.33, "asymmetry": 0.12, "isotope": "95Mo", "quadrupole_coupling_size_MHz": 0.177, "highest_NQR_line_MHz": 0.053}, "Br1": {"Vzz_1e21_V_per_m2": 27.2, "asymmetry": 0.04, "Vzz_axis": "along its bonds to Ag and Mo", "isotope": "79Br", "quadrupole_coupling_size_MHz": 203, "highest_NQR_line_MHz": 101}, "Br2": {"Vzz_1e21_V_per_m2": 19.2, "asymmetry": 0.6, "Vzz_axis": "towards a neighbouring Mo", "isotope": "79Br", "quadrupole_coupling_size_MHz": 144, "highest_NQR_line_MHz": 76.0}}}, "ground_state": {"method": "r²SCAN+U+rVV10", "program": "dft", "energy_above_hull_meV_per_atom": 30, "magnetic_order": "antiferromagnetic"}, "notes_on_the_results": {"notes": ["By Löwdin's projections, Br1's p orbital along the axis of Vzz holds 1.68 electrons, and the two across it 1.94 each on average; Br2's p orbital along the axis of Vzz holds 1.71 electrons, and the two across it 1.90 each on average. These counts move charge from anions to cations, so they compare only between sites with like neighbours, and to about 0.03 electron. In our tests such counts followed large changes of a gradient, but not always those of about 10%.", "The remaining notes are on the crystal's structure and ground state.", "The gap in r²SCAN+U+rVV10 may be too narrow, but a U on Mo or W can also open a gap in a crystal that is really a metal."]}, "run_times": {"this_property": ["r²SCAN+U+rVV10 single point with electric field gradients (40 atoms, 32 k-points, spin-polarised): 1.9 min on 16 vCPUs (Intel Xeon).", "r²SCAN+U+rVV10 single point (40 atoms, 32 k-points, spin-polarised): 3.2 min on 16 vCPUs (Intel Xeon).", "Together these used 82 vCPU-minutes."]}}